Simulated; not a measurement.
{"formula": "TlGaSiO4", "space_group": "P6_3", "property": "orbital make-up of the electronic states", "method": {"name": "r²SCAN, with Löwdin's projections of the states", "program": "our DFT code", "known_error": "In our tests on 61 crystals, our DFT code and VASP agreed within 0.05 eV on a centre and 1 point on a share nine times in ten, but another choice of orbitals often changes a share by 10 to 60% of itself, and typically moves a centre by 0.1 eV, or by 0.3 for an early metal's d and 0.7 for a metal's p."}, "notes": ["Our DFT code projects the states on free atoms' orbitals, made orthogonal by Löwdin's method, and our own script averages over energy, so counts and shares are approximate.", "A shell's centre is the mean energy of the middle 80% of its filled states, over all its element's atoms, and its marks are the means around their 10% and 90% points. Its count includes its share of the bonds, so a formally empty shell has one too.", "What a shell has below the lowest energy that is counted, as in the 2s bands of N, O and F, is left out, so its count can be short.", "Energies are from the valence-band top, and states are counted down to −12 eV, or −17 for Tl 6s and Ga 4s. A shell may have gaps between its marks, so its centre is a mean and needn't be a level. Weight in a distant band can pull a mark far out, and the centre too.", "The shares of the highest filled and the lowest empty state are means over any states that are degenerate with them. Those within 0.3 eV can differ, since a flatter band nearby can outweigh that state.", "The rest of the states lies in shells that aren't named, such as most elements' outer s, or in no orbital, as between the atoms.", "These states are calculated without spin–orbit coupling, which would split Tl 6p.", "The remaining notes are on the crystal's structure and ground state.", "The gap in r²SCAN is typically 20 to 30% too narrow, by our tests.", "With spin–orbit coupling a gap in r²SCAN is usually too narrow, so it needn't be nearer the real one than the gap without."], "values": {"filled_shells": {"Tl 6s": {"electrons_per_atom": 1.9, "centre_eV": -2.18, "lower_mark_eV": -4.4, "upper_mark_eV": -0.1}, "Tl 6p": {"electrons_per_atom": 0.4, "centre_eV": -2.22, "lower_mark_eV": -4.1, "upper_mark_eV": -0.8}, "Ga 4s": {"electrons_per_atom": 0.4, "centre_eV": -6.67, "lower_mark_eV": -7.7, "upper_mark_eV": -3.9}, "Ga 4p": {"electrons_per_atom": 0.8, "centre_eV": -4.11, "lower_mark_eV": -5.8, "upper_mark_eV": -1.7}, "Si 3p": {"electrons_per_atom": 0.9, "centre_eV": -4.04, "lower_mark_eV": -5.8, "upper_mark_eV": -2.0}, "O 2p": {"electrons_per_atom": 5.1, "centre_eV": -2.38, "lower_mark_eV": -5.7, "upper_mark_eV": -0.4}}, "shares_within_0.3_eV_of_the_valence_band_top_percent": {"O 2p": 69, "Tl 6s": 28, "Tl 6p": 1, "the rest": 2}, "shares_within_0.3_eV_of_the_conduction_band_bottom_percent": {"Tl 6p": 70, "O 2p": 9, "Ga 4p": 4, "Ga 4s": 3, "Si 3p": 1, "Tl 6s": 1, "the rest": 13}, "shares_of_the_highest_filled_state_percent": {"O 2p": 66, "Tl 6s": 32, "the rest": 2}, "shares_of_the_lowest_empty_state_percent": {"Tl 6p": 71, "O 2p": 9, "Ga 4p": 4, "Ga 4s": 2, "Si 3p": 1, "the rest": 13}}, "structure": {"cell": {"a": 5.263, "c": 8.996}, "sites": [["Tl", "2a", 0, 0, 0], ["Ga", "2b", "1/3", "2/3", 0.2006], ["Si", "2b", "1/3", "2/3", 0.8176], ["O", "2b", "1/3", "2/3", 0.9978], ["O", "6c", 0.0237, 0.6302, 0.7601]], "relaxed_in": "r²SCAN", "starting_structure": "a calculated one, made by putting other elements into a structure from the Materials Project or the Crystallography Open Database and relaxing it with the learned potential PET-OMat"}, "ground_state": {"method": "r²SCAN", "program": "our DFT code", "energy_above_hull_meV_per_atom": 0, "magnetic_order": "none"}, "run_times": {"this_property": ["Our DFT code, r²SCAN single point with density of states (14 atoms, 108 k-points, 1,008-point k-mesh for the density of states): 47 s on 16 vCPUs (Intel Xeon)."]}}